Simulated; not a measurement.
{"formula": "Rb2U3SnS8", "space_group": "R3m", "property": "Bader charges", "method": {"name": "r²SCAN+rVV10, with Bader's analysis of the density", "program": "our DFT code", "known_error": "In our tests on over 100 crystals, our DFT code's and VASP's mean charges of an element differed by 0.01 e in the median, and by about 0.3 e at most, in perchlorates, where our DFT code's match a calculation with all the electrons."}, "notes": ["Sites are numbered by element in the order of the structure's list, and are given only where an element's atoms differ by 0.05 e or more.", "A Bader charge is not an oxidation state: in a salt it's usually smaller, and in an alloy it also counts how the atoms share the space.", "Our own script averages the atoms' charges, and gives any maximum of the density on a bond between two like atoms of a non-metal or metalloid to those atoms.", "The values leave out spin–orbit coupling.", "The remaining notes are on the crystal's structure and ground state.", "A partly filled 5f shell has several states in r²SCAN, and a calculation can end in one that is up to 0.1 eV per atom above the lowest, with another gap and another ranking of the magnetic orders.", "The ground state's moments on uranium are the spins alone, without the orbital moments that spin–orbit coupling brings. The real moments on uranium, and their order, may be quite different, or they may vanish.", "r²SCAN puts the filled 5f levels of uranium too high and the empty ones too low, so the real gap may be much wider than r²SCAN's.", "The ground state's two gaps alone don't show whether spin–orbit coupling has inverted the bands.", "r²SCAN+rVV10 can choose the wrong magnetic order, or give one to a crystal that really has none."], "caution": "The crystal's structure or ground state is in some doubt; see the notes after the results.", "values": {"mean_charges_e": {"Rb": 0.84, "U": 2.11, "Sn": 1.03, "S": -1.13}, "charges_of_unlike_sites_e": {"S1": -1.16, "S2": -1.15, "S3": -1.13, "S4": -1.11}, "mean_basin_volumes_Å3": {"Rb": 29.4, "U": 19.9, "Sn": 34.5, "S": 34.3}}, "structure": {"cell": {"a": 8.094, "c": 23.879}, "sites": [["Rb", "3a", 0, 0, 0], ["Rb", "3a", 0, 0, 0.3605], ["U", "9b", 0.1645, 0.8355, 0.1959], ["Sn", "3a", 0, 0, 0.7542], ["S", "3a", 0, 0, 0.1349], ["S", "3a", 0, 0, 0.5855], ["S", "9b", 0.1637, 0.8363, 0.4662], ["S", "9b", 0.181, 0.819, 0.9212]], "relaxed_in": "r²SCAN+rVV10", "starting_structure": "a calculated one from the Alexandria database"}, "ground_state": {"method": "r²SCAN+rVV10", "program": "our DFT code", "energy_above_hull_meV_per_atom": 83, "magnetic_order": "ferromagnetic", "kind_of_order_is_decided_in_this_method": false}, "notes_on_the_results": {"notes": ["The basins leave out 5% of the cell, where the density is under 0.001 electrons per bohr³.", "The remaining notes are on the crystal's structure and ground state.", "The magnetic order is undecided, since the lowest states are too close to rank with confidence."]}, "run_times": {"this_property": ["Our DFT code, r²SCAN+rVV10 single point with Bader charges (14 atoms, 98 k-points, spin-polarised): 2.0 min on 16 vCPUs (Intel Xeon)."]}}